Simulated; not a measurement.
{"formula": "FeP4", "space_group": "C2/c", "property": "Bader charges", "method": {"name": "r²SCAN, with Bader's analysis of the density", "program": "our DFT code", "known_error": "In our tests on over 100 crystals, our DFT code's and VASP's mean charges of an element differed by 0.01 e in the median, and by about 0.3 e at most, in perchlorates, where our DFT code's match a calculation with all the electrons."}, "notes": ["Sites are numbered by element in the order of the structure's list, and are given only where an element's atoms differ by 0.05 e or more.", "A Bader charge is not an oxidation state: in a salt it's usually smaller, and in an alloy it also counts how the atoms share the space.", "Our own script averages the atoms' charges, and gives any maximum of the density on a bond between two like atoms of a non-metal or metalloid to those atoms.", "The remaining notes are on the crystal's structure and ground state.", "A crystal with this formula and space group has been made, but this one began from another, predicted structure, and needn't have the same arrangement of atoms.", "r²SCAN puts the magnetic metals Cr, Fe and Co too low in energy beside many of their compounds, so one that has been made can seem unstable, most of all where that element is among its competing phases."], "values": {"mean_charges_e": {"Fe": 0.39, "P": -0.1}, "charges_of_unlike_sites_e": {"P1": -0.06, "P2": -0.13}, "mean_basin_volumes_Å3": {"Fe": 10.2, "P": 15.6}}, "structure": {"cell": {"a": 5.044, "b": 10.387, "c": 6.044, "beta": 113.4}, "sites": [["Fe", "4e", 0, 0.0869, 0.25], ["P", "8f", 0.2325, 0.2648, 0.8143], ["P", "8f", 0.2438, 0.4316, 0.3368]], "relaxed_in": "r²SCAN", "starting_structure": "a calculated one from the Alexandria database"}, "ground_state": {"method": "r²SCAN", "program": "our DFT code", "energy_above_hull_meV_per_atom": 14, "magnetic_order": "none"}, "notes_on_the_results": {"notes": ["The remaining notes are on the crystal's structure and ground state.", "The crystal lies 14 meV per atom above another structure of this formula, a measured one (COD 1539808) in space group C2/c too but with its atoms arranged differently.", "At its size, the gap in r²SCAN is typically 20 to 40% too narrow, by our tests, and can be under half the real one."]}, "run_times": {"this_property": ["Our DFT code, r²SCAN single point with Bader charges (10 atoms, 288 k-points): 27 s on 4 vCPUs (Intel Xeon)."]}}